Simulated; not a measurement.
{"formula": "RbPb2CeBr8", "space_group": "P2/m", "property": "band gap", "method": {"name": "HSE06, without phonons or spin–orbit coupling", "program": "dft", "known_error": "We have no test on such magnets, and in our tests on 44 magnetic insulators of 3d metals HSE06 missed the measured gap by 0.7 eV on average."}, "notes": ["Spin–orbit coupling, which is left out, may narrow this gap.", "In our tests on 186 insulators with lead, it took 0.3 eV off the gap in the median, and up to 1.4.", "Coordinates of k are in the reciprocal axes of the conventional cell.", "The remaining notes are on the crystal's structure and ground state.", "r²SCAN+U can choose the wrong magnetic order, or give one to a crystal that really has none."], "caution": "The crystal's structure or ground state is in some doubt; see the notes after the results.", "values": {"band_gap_eV": 3.85, "gap_type": "direct", "valence_top_at": "zone-boundary point k = (0.5, 0, 0)", "conduction_bottom_at": "zone-boundary point k = (0.5, 0, 0)", "least_direct_gap_eV": 3.85, "band_gap_with_spin_orbit_eV": null, "sizes_of_the_largest_moments_within_atomic_spheres_μB": {"Ce": 0.99}}, "structure": {"cell": {"a": 6.937, "b": 9.351, "c": 7.259, "beta": 90.74}, "sites": [["Rb", "1a", 0, 0, 0], ["Pb", "2l", 0.5, 0.2466, 0.5], ["Ce", "1b", 0, 0.5, 0], ["Br", "2m", 0.2648, 0, 0.6203], ["Br", "2n", 0.2433, 0.5, 0.6667], ["Br", "4o", 0.2527, 0.2802, 0.154]], "relaxed_in": "r²SCAN+U (U = 1 eV on Ce)", "starting_structure": "a calculated one from the Alexandria database"}, "ground_state": {"method": "r²SCAN+U", "program": "dft", "energy_above_hull_meV_per_atom": 50, "band_gap_eV": 2.08, "band_gap_with_spin_orbit_eV": 1.98, "magnetic_order": "ferromagnetic", "kind_of_order_is_decided_in_this_method": false}, "notes_on_the_results": {"notes": ["Both edges belong to the majority spin.", "HSE06 with spin–orbit coupling isn't set up here for magnets. The change that the coupling makes in r²SCAN+U would leave a gap of 3.75 eV, but what it does to this partly filled shell there needn't hold in HSE06.", "The remaining notes are on the crystal's structure and ground state.", "The magnetic order is undecided, since the lowest states are too close to rank with confidence."]}, "run_times": {"this_property": ["HSE06 single point with band energies (12 atoms, 20 k-points, bands at 6 k-points, spin-polarised): 7.5 min on 16 vCPUs (Intel Xeon)."]}}